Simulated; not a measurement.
{"formula": "Ba3Ga8", "space_group": "Immm", "property": "plasma frequency and Fermi velocity", "method": {"name": "r²SCAN", "program": "The DFT code and BoltzTraP2 26.3.1", "known_error": "In our tests on 28 metals, its plasma frequencies missed the measured ones by 13% in the median and were mostly too high, most of all in the magnets Fe and FeSn, at 1.7 and 2.6 times the measured."}, "notes": ["BoltzTraP2 interpolated the bands from 6787 irreducible k-points. The sums over the Fermi surface are at 300 K, without spin–orbit coupling. The plasma frequency is Drude's, unscreened. All electrons are taken to have one mean free path λ, which isn't calculated. Correlations that make electrons heavier are left out.", "These are the figures of the magnetic order that is given, and can change much with that order."], "caution": "The crystal's structure or ground state is in some doubt; see the notes after the results.", "values": {"plasma_frequency_eV": 2.71, "rms_fermi_velocity_1e5_m_per_s": 4.44, "resistivity_times_mean_free_path_1e-16_ohm_m2": 35.7, "lowest_plasma_frequency_eV": 1.91, "highest_plasma_frequency_eV": 3.11, "resistivity_times_mean_free_path_along_best_axis_1e-16_ohm_m2": 27.9, "resistivity_times_mean_free_path_along_worst_axis_1e-16_ohm_m2": 68.6}, "structure": {"cell": {"a": 4.44, "b": 4.908, "c": 26.079}, "sites": [["Ba", "2a", 0, 0, 0], ["Ba", "4j", 0.5, 0, 0.1506], ["Ga", "4i", 0, 0, 0.2489], ["Ga", "4i", 0, 0, 0.4501], ["Ga", "4j", 0.5, 0, 0.303], ["Ga", "4j", 0.5, 0, 0.4031]], "relaxed_in": "r²SCAN", "starting_structure": "a calculated one, made by putting other elements into a structure from the Materials Project or the Crystallography Open Database and relaxing it with the learned potential PET-OMat"}, "ground_state": {"method": "r²SCAN", "program": "dft", "energy_above_hull_meV_per_atom": 15, "magnetic_order": "antiferromagnetic"}, "notes_on_the_results": {"notes": ["The plasma frequency is 3.11 eV along b, 2.94 along a and 1.91 along c, with a root mean square of 2.71. On their own k-mesh, these sums have 0.37 states per eV and atom at the Fermi level.", "The resistivity times λ is 27.9 × 10⁻¹⁶ Ω m² along b, 29.7 along a and 68.6 along c, with a harmonic mean of 35.7.", "The remaining notes are on the crystal's structure and ground state.", "Only some starts reach its moments, and DFT often gives such a metal moments that the real one lacks, so this one's may not be real."]}, "run_times": {"this_property": ["r²SCAN single point with band energies, 16 runs (11 atoms, 400 k-points, spin-polarised): from 46 s (bands at 67 k-points) to 3.0 min (bands at 927 k-points) on 16 vCPUs (AMD EPYC), summing to 32 min.", "BoltzTraP2, band interpolation and Boltzmann transport, 5 runs (11 atoms, 10 bands): from 4 s (67 irreducible k-points) to 45 s (2,500 irreducible k-points) on 4 vCPUs (AMD EPYC), summing to 73 s.", "BoltzTraP2, band interpolation and Boltzmann transport (11 atoms, 10 bands, 6,787 irreducible k-points): 2.6 min on 32 vCPUs (AMD EPYC).", "Together these used 10 vCPU-hours."]}}